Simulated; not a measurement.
{"formula": "Na2AgNpSe4", "space_group": "P2/m", "property": "band gap", "method": {"name": "HSE06, without phonons or spin–orbit coupling", "program": "dft"}, "notes": ["HSE06 exaggerates a metal's splitting of the spins, and can make a half-metal of one that really has no such gap, or no moments.", "The calculation keeps the crystal's symmetry, so it could miss a gap that needs orbitals or charges to order, or atoms to pair.", "The remaining notes are on the crystal's structure and ground state.", "A partly filled 5f shell has several states in r²SCAN, and a calculation can end in one that is up to 0.1 eV per atom above the lowest, with another gap and another ranking of the magnetic orders.", "The ground state's moments on neptunium are the spins alone, without the orbital moments that spin–orbit coupling brings. The real moments on neptunium, and their order, may be quite different, or they may vanish.", "r²SCAN puts the filled 5f levels of neptunium too high and the empty ones too low, which can close a gap, and then makes its magnetic order unreliable.", "r²SCAN can give a metal moments that are too large, or that the real one lacks, and can choose the wrong order."], "caution": "Some of these results are doubtful; see the notes after them.", "values": {"band_gap_eV": 0.0, "gap_of_one_spin_eV": 2.75}, "structure": {"cell": {"a": 6.739, "b": 4.164, "c": 7.389, "beta": 108.09}, "sites": [["Na", "1a", 0, 0, 0], ["Na", "1e", 0.5, 0.5, 0], ["Ag", "1f", 0, 0.5, 0.5], ["Np", "1g", 0.5, 0, 0.5], ["Se", "2m", 0.2483, 0, 0.731], ["Se", "2n", 0.2528, 0.5, 0.2719]], "relaxed_in": "r²SCAN", "starting_structure": "a calculated one from the Alexandria database"}, "ground_state": {"method": "r²SCAN", "program": "dft", "energy_above_hull_meV_per_atom": 74, "band_gap_eV": 0.0, "band_gap_with_spin_orbit_eV": 0.0, "magnetic_order": "ferromagnetic", "kind_of_order_is_decided_in_this_method": false}, "notes_on_the_results": {"notes": ["It is a half-metal in HSE06: the minority spin has a gap of 2.75 eV, with the Fermi level about 0.1 eV above the gap's lower edge.", "In r²SCAN it isn't a half-metal.", "The remaining notes are on the crystal's structure and ground state.", "The magnetic order is undecided, since the states that were compared may fill their orbitals differently."], "on_the_method": {"known_error": "In our tests HSE06 and r²SCAN disagreed on which magnets are half-metals, as on Co₂MnSi and Co₂FeSi, and we have no test of one spin's gap against measurement."}}, "run_times": {"this_property": ["HSE06 single point with band energies, 2 runs (8 atoms, 80 k-points, bands at 14 k-points, spin-polarised): 11 to 17 min each on 16 vCPUs.", "PBEsol+U single point, 3 runs (8 atoms, 12 k-points, spin-polarised): 9 to 25 s each on 4 vCPUs (Intel Xeon), summing to 47 s.", "PBEsol+U search for the lowest filling of the orbitals (8 atoms, 12 k-points, spin-polarised, light settings): 25 s on 4 vCPUs (Intel Xeon).", "Together these used 7.6 vCPU-hours."]}}